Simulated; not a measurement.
{"formula": "C8H20Cl3NPd", "space_group": "Immm", "property": "spin–orbit splittings at the band edges", "method": {"name": "r²SCAN with spin–orbit coupling", "program": "dft", "known_error": "In our tests on 11 semiconductors with no atom heavier than tellurium, r²SCAN's split-off energies were typically 5% under the measured ones (in Carrier and Wei, arXiv:cond-mat/0403409), while its gaps are usually too narrow, and its spin splittings have had only one test against measurement (Sakano et al., arXiv:1205.3005)."}, "notes": ["The bands, and so the gap, were made self-consistent with spin–orbit coupling, with no atom moved.", "The crystal has an inversion, which with time reversal keeps every level twofold, so no band's spins are split.", "Coordinates of k are in the reciprocal axes of the conventional cell."], "caution": "The crystal's structure or ground state is in some doubt; see the notes after the results.", "values": {"r²SCAN_gap_without_the_coupling_eV": 1.94, "r²SCAN_gap_with_the_coupling_eV": 1.91, "valence_top_at": "zone-boundary point k = (0, 0.5, 0.5)", "conduction_bottom_at": "near k = (0.5, 0, 0)", "valence_spin_splitting_meV": 0, "valence_spin_splitting_coefficient_α_eV_Å": 0, "conduction_spin_splitting_meV": 0, "conduction_spin_splitting_coefficient_α_eV_Å": 0}, "structure": {"cell": {"a": 8.648, "b": 12.144, "c": 12.825}, "sites": [["N", "4i", 0, 0, 0.2494], ["H", "8l", 0, 0.2727, 0.3272], ["H", "8m", 0.379, 0, 0.1652], ["H", "16o", 0.1016, 0.0911, 0.3701], ["H", "16o", 0.1021, 0.2227, 0.2178], ["H", "16o", 0.1245, 0.0724, 0.1275], ["H", "16o", 0.184, 0.4271, 0.2241], ["Pd", "4g", 0, 0.3601, 0], ["C", "8l", 0, 0.0997, 0.3206], ["C", "8l", 0, 0.21, 0.2662], ["C", "8m", 0.138, 0, 0.1769], ["C", "8m", 0.2947, 0, 0.2284], ["Cl", "4f", 0.1836, 0.5, 0], ["Cl", "8n", 0.1966, 0.2337, 0]], "relaxed_in": "r²SCAN+rVV10", "starting_structure": "a measured one from the Crystallography Open Database"}, "ground_state": {"method": "r²SCAN+rVV10", "program": "dft", "energy_above_hull_meV_per_atom": 73, "magnetic_order": "none"}, "notes_on_the_results": {"notes": ["Without the coupling, neither edge is a threefold level that lies clear of the other bands, so no split-off energy is given.", "The remaining notes are on the crystal's structure and ground state.", "Its volume ends 6% smaller than in the measured structure from which it began. The calculation leaves out thermal and zero-point expansion.", "In our tests on crystals of molecules, so narrow a gap in r²SCAN+rVV10 was typically 25 to 40% narrower than HSE06's."]}, "run_times": {"this_property": ["r²SCAN single point, 2 runs (66 atoms): 8 s (3×3×3 k-mesh) and 15 s (72 k-points) on 16 vCPUs (AMD EPYC).", "r²SCAN single point with band energies, 2 runs (66 atoms, 3×3×3 k-mesh): 18 s (bands at 39 k-points) and 19 s (bands at 44 k-points) on 16 vCPUs (AMD EPYC).", "r²SCAN+SOC single point with band energies (66 atoms, 3×3×3 k-mesh, with a search for the band edges over many further k-points): 25 s on 16 vCPUs (Intel Xeon).", "Together these used 23 vCPU-minutes."]}}